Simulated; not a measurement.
{"formula": "V2NiGa", "space_group": "P4/mmm", "property": "plasma frequency and Fermi velocity", "method": {"name": "r²SCAN", "program": "The DFT code and BoltzTraP2 26.3.1", "known_error": "In our tests on 28 metals, its plasma frequencies missed the measured ones by 13% in the median and were mostly too high, most of all in the magnets Fe and FeSn, at 1.7 and 2.6 times the measured."}, "notes": ["BoltzTraP2 interpolated the bands from 192 irreducible k-points. The sums over the Fermi surface are at 300 K, without spin–orbit coupling. The plasma frequency is Drude's, unscreened. All electrons are taken to have one mean free path λ, which isn't calculated. Correlations that make electrons heavier are left out.", "These are the figures of the magnetic order that is given, and can change much with that order.", "The remaining notes are on the crystal's structure and ground state.", "r²SCAN can give a metal moments that are too large, or that the real one lacks, and can choose the wrong order."], "structure": {"cell": {"a": 3.545, "c": 4.069}, "sites": [["V", "2e", 0, 0.5, 0.5], ["Ni", "1a", 0, 0, 0], ["Ga", "1c", 0.5, 0.5, 0]], "relaxed_in": "r²SCAN", "starting_structure": "a calculated one from the Alexandria database"}, "values": {"plasma_frequency_eV": 4.2, "rms_fermi_velocity_1e5_m_per_s": 3.11, "resistivity_times_mean_free_path_1e-16_ohm_m2": 9.54, "lowest_plasma_frequency_eV": 4.11, "highest_plasma_frequency_eV": 4.24, "resistivity_times_mean_free_path_along_best_axis_1e-16_ohm_m2": 8.55, "resistivity_times_mean_free_path_along_worst_axis_1e-16_ohm_m2": 12.4}, "ground_state": {"method": "r²SCAN", "program": "dft", "energy_above_hull_meV_per_atom": 12, "magnetic_order": "antiferromagnetic"}, "notes_on_the_results": {"notes": ["The plasma frequency is 4.24 eV in the ab plane and 4.11 along c, with a root mean square of 4.20. On their own k-mesh, these sums have 0.89 states per eV and atom at the Fermi level.", "The resistivity times λ is 8.55 × 10⁻¹⁶ Ω m² in the ab plane and 12.4 along c, with a harmonic mean of 9.54.", "The remaining notes are on the crystal's structure and ground state.", "Another structure of this formula, one from Alexandria in space group Immm, lies 11 meV per atom below the crystal."]}, "run_times": {"this_property": ["r²SCAN single point with band energies, 3 runs (8 atoms, 800 k-points, spin-polarised): from 11 s (bands at 75 k-points) to 28 s (bands at 320 k-points) on 16 vCPUs (AMD EPYC), summing to 52 s.", "BoltzTraP2, band interpolation and Boltzmann transport, 2 runs (8 atoms): 6 s (12 bands, 75 irreducible k-points) and 6 s (14 bands, 192 irreducible k-points) on 4 vCPUs (AMD EPYC).", "Together these used 15 vCPU-minutes."]}}